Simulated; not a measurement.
{"formula": "ScAu8Ga2", "space_group": "C2/m", "property": "plasma frequency and Fermi velocity", "method": {"name": "r²SCAN", "program": "The DFT code and BoltzTraP2 26.3.1", "known_error": "In our tests on 28 metals, its plasma frequencies missed the measured ones by 13% in the median and were mostly too high, most of all in the magnets Fe and FeSn, at 1.7 and 2.6 times the measured."}, "notes": ["BoltzTraP2 interpolated the bands from 2480 irreducible k-points. The sums over the Fermi surface are at 300 K, without spin–orbit coupling. The plasma frequency is Drude's, unscreened. All electrons are taken to have one mean free path λ, which isn't calculated. Correlations that make electrons heavier are left out."], "caution": "The crystal's structure or ground state is in some doubt; see the notes after the results.", "structure": {"cell": {"a": 16.022, "b": 3.706, "c": 7.096, "beta": 109.54}, "sites": [["Sc", "2a", 0, 0, 0], ["Au", "4i", 0.1282, 0, 0.4181], ["Au", "4i", 0.155, 0, 0.8329], ["Au", "4i", 0.3515, 0, 0.8743], ["Au", "4i", 0.4872, 0, 0.2934], ["Ga", "4i", 0.2774, 0, 0.3301]], "relaxed_in": "r²SCAN", "starting_structure": "a calculated one from the Alexandria database"}, "values": {"plasma_frequency_eV": 3.99, "rms_fermi_velocity_1e5_m_per_s": 7.62, "resistivity_times_mean_free_path_1e-16_ohm_m2": 25.4, "lowest_plasma_frequency_eV": 3.26, "highest_plasma_frequency_eV": 4.6, "resistivity_times_mean_free_path_along_best_axis_1e-16_ohm_m2": 19.9, "resistivity_times_mean_free_path_along_worst_axis_1e-16_ohm_m2": 35.2}, "ground_state": {"method": "r²SCAN", "program": "dft", "energy_above_hull_meV_per_atom": 57, "magnetic_order": "none"}, "notes_on_the_results": {"notes": ["The plasma frequency is 4.60 eV at 6° from the normal to the bc plane, 4.00 along b and 3.26 at 6° from c, with a root mean square of 3.99. On their own k-mesh, these sums have 0.19 states per eV and atom at the Fermi level.", "The resistivity times λ is 19.9 × 10⁻¹⁶ Ω m² at 5° from the normal to the bc plane, 25.3 along b and 35.2 at 5° from c, with a harmonic mean of 25.4.", "The remaining notes are on the crystal's structure and ground state.", "The crystal's relaxation moved far from the starting structure."]}, "run_times": {"this_property": ["r²SCAN single point with band energies, 9 runs (11 atoms, 240 k-points): from 7 s (bands at 112 k-points) to 51 s (bands at 783 k-points) on 16 vCPUs, summing to 3.7 min.", "BoltzTraP2, band interpolation and Boltzmann transport, 4 runs (11 atoms, 5 bands): from 5 s (112 irreducible k-points) to 30 s (2,480 irreducible k-points) on 4 vCPUs (AMD EPYC), summing to 50 s.", "Together these used 63 vCPU-minutes."]}}